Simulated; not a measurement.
{"formula": "La3TiBi5", "space_group": "P6_3/mcm", "property": "orbital make-up of the electronic states", "method": {"name": "r²SCAN+rVV10, with Löwdin's projections of the states", "program": "our DFT code", "known_error": "In our tests on 61 crystals, our DFT code and VASP agreed within 0.05 eV on a centre and 1 point on a share nine times in ten, but another choice of orbitals often changes a share by 10 to 60% of itself, and typically moves a centre by 0.1 eV, or by 0.3 for an early metal's d and 0.7 for a metal's p."}, "notes": ["Our DFT code projects the states on free atoms' orbitals, made orthogonal by Löwdin's method, and our own script averages over energy, so counts and shares are approximate.", "A shell's centre is the mean energy of the middle 80% of its filled states, over all its element's atoms, and its marks are the means around their 10% and 90% points. Its count includes its share of the bonds, so a formally empty shell has one too.", "Energies are from the Fermi level, and states are counted down to −12 eV, or −17 for La 5d, Ti 3d, Bi 6s and Bi 6p. A shell may have gaps between its marks, so its centre is a mean and needn't be a level. Weight in a distant band can pull a mark far out, and the centre too.", "Densities of states are of both spins, and are converged to about 5%, except beside narrow peaks and in dips. Those at the Fermi level are averaged over about 0.1 eV, so beside a steep edge they take in its tail.", "The rest of the states lies in shells that aren't named, such as most elements' outer s, or in no orbital, as between the atoms. Most metals' empty p shells aren't projected on, so their neighbours' counts and shares take in part of that weight.", "The d shell of La is wide enough to take in part of the neighbours' states, so its weight in the filled states and at the Fermi level can be too high.", "The f shell of La is empty in the free atom, so its count is mixed in from other states, and its weight in the filled states and at the Fermi level depends much on the projection.", "These states are calculated without spin–orbit coupling, which would split Bi 6p."], "structure": {"cell": {"a": 9.751, "c": 6.455}, "sites": [["La", "6g", 0.3813, 0, 0.25], ["Ti", "2b", 0, 0, 0], ["Bi", "4d", "1/3", "2/3", 0], ["Bi", "6g", 0.7496, 0, 0.25]], "relaxed_in": "r²SCAN+rVV10", "starting_structure": "a measured one from the Crystallography Open Database"}, "values": {"filled_shells": {"La 5d": {"electrons_per_atom": 2.1, "centre_eV": null, "lower_mark_eV": null, "upper_mark_eV": -0.9}, "La 4f": {"electrons_per_atom": 0.2, "centre_eV": -1.4, "lower_mark_eV": -4.1, "upper_mark_eV": -0.3}, "Ti 3d": {"electrons_per_atom": 2.8, "centre_eV": -1.75, "lower_mark_eV": -4.1, "upper_mark_eV": -0.5}, "Bi 6s": {"electrons_per_atom": 1.7, "centre_eV": -10.89, "lower_mark_eV": -11.6, "upper_mark_eV": -8.7}, "Bi 6p": {"electrons_per_atom": 3.5, "centre_eV": -2.47, "lower_mark_eV": -4.1, "upper_mark_eV": -0.9}}, "states_at_the_fermi_level_per_eV_per_atom": 0.33, "mean_states_per_eV_per_atom_in_ranges_from_the_fermi_level": {"−1.5 to 0 eV": 0.6, "−0.3 to 0 eV": 0.29, "0 to 0.3 eV": 0.36, "0 to 1.5 eV": 0.92}, "shares_at_the_fermi_level_percent": {"Bi 6p": 46, "La 5d": 22, "Ti 3d": 20, "La 4f": 8, "Bi 6s": 1, "the rest": 3}, "states_at_the_fermi_level_per_eV_per_atom_of_its_element": {"La 5d": 0.22, "La 4f": 0.076, "Ti 3d": 0.6, "Bi 6s": 0.009, "Bi 6p": 0.27}}, "ground_state": {"method": "r²SCAN+rVV10", "program": "our DFT code", "energy_above_hull_meV_per_atom": 0, "magnetic_order": "none"}, "notes_on_the_results": {"notes": ["Part of La 5d lies far down, among the s bands, which pull its lower mark down to −8.6 eV, and can pull its centre too, which comes out at −2.63 eV, so neither is given as a value.", "Within 1.5 eV of the Fermi level the density of states, per eV and atom and averaged over about 0.1 eV, is highest (1.73) at the upper end of that range. Within 1.5 eV of the Fermi level it is lowest (0.27) at −0.15 eV."]}, "run_times": {"this_property": ["Our DFT code, r²SCAN+rVV10 single point with density of states (18 atoms, 150 k-points, 640-point k-mesh for the density of states): 52 s on 16 vCPUs (AMD EPYC)."]}}